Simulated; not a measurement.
{"formula": "LaAgBiSb", "space_group": "P4/nmm", "property": "relaxed structure and formation energy", "method": {"name": "r²SCAN+rVV10", "program": "dft"}, "notes": ["A learned potential took the relaxation's first steps, and DFT finished it. No distortion of lower symmetry was looked for, except any that an order of spins or orbitals brings, so the crystal may be unstable against one.", "The values with spin–orbit coupling rest on a further run, with no atom moved. All the others leave it out.", "The hull is built from a list of measured and predicted phases of these elements, in the same method. Most of those were relaxed by a learned potential and then loosely by DFT, which in a few left the potential's cell as it was.", "In our tests the cohesive energies of 22 transition metals missed by 0.4 eV per atom on average, and a compound carries its elements' errors in proportion.", "Without spin–orbit coupling, which lowers free atoms of Tl, Pb, Bi and Po, the cohesive energy is too high.", "The states at the Fermi level are averaged over about 0.1 eV.", "Our list of phases has no other structure of this formula, so none was compared."], "values": {"formation_energy_eV_per_atom": -0.806, "energy_above_hull_meV_per_atom": 0, "cohesive_energy_eV_per_atom": 3.99, "band_gap_eV": 0.0, "states_at_fermi_level_per_eV_per_atom": 0.23, "unenhanced_sommerfeld_coefficient_mJ_per_K2_per_mol_of_atoms": 0.54, "density_g_per_cm3": 8.77, "volume_Å3_per_atom": 27.33, "magnetic_order": "none", "formation_energy_with_spin_orbit_eV_per_atom": -0.806, "band_gap_with_spin_orbit_eV": 0.0, "states_at_fermi_level_with_spin_orbit_per_eV_per_atom": 0.19, "dimensions_of_bonding": 3, "is_polar": false, "nearest_neighbours_Å": {"Ag–Sb": 2.88, "Bi–Bi": 3.16, "La–Sb": 3.3}, "neighbours": {"La": "4 Sb at 3.30 Å, 4 Bi at 3.52 Å and 4 Ag at 3.55 Å [distorted cuboctahedron]", "Ag": "4 Sb at 2.88 Å, 4 Ag at 3.16 Å and 4 La at 3.55 Å", "Bi": "4 Bi at 3.16 Å and 4 La at 3.52 Å", "Sb": "4 Ag at 2.88 Å and 4 La at 3.30 Å"}, "lowest_mixture_of_other_formulas": [{"formula": "LaAgBi2", "space_group": "P4/nmm", "share_of_atoms": 0.5, "formation_energy_eV_per_atom": -0.699, "structure_is_by_analogy": true}, {"formula": "LaAgSb2", "space_group": "P4/nmm", "share_of_atoms": 0.5, "formation_energy_eV_per_atom": -0.86, "structure_is_from": "the Materials Project"}], "energy_above_that_mixture_meV_per_atom": -27}, "structure": {"origin_choice": 2, "cell": {"a": 4.469, "c": 10.951}, "sites": [["La", "2c", 0.25, 0.25, 0.252], ["Ag", "2a", 0.75, 0.25, 0], ["Bi", "2b", 0.75, 0.25, 0.5], ["Sb", "2c", 0.25, 0.25, 0.8338]], "relaxed_in": "r²SCAN+rVV10", "before_relaxation": {"source": "a calculated one from the Open Quantum Materials Database", "space_group": "P4/nmm", "origin_choice": 2, "cell": {"a": 4.536, "c": 10.739}, "sites": [["La", "2c", 0.25, 0.25, 0.2496], ["Ag", "2a", 0.75, 0.25, 0], ["Bi", "2b", 0.75, 0.25, 0.5], ["Sb", "2c", 0.25, 0.25, 0.8288]]}}, "notes_on_the_results": {"notes": ["The formation energy is relative to double hcp La, fcc Ag, rhombohedral Bi and rhombohedral Sb.", "The relaxed crystal is itself among the listed phases, one from OQMD.", "No lower state came from starting with parallel spins.", "It has no gap, as the valence and conduction bands overlap, by at least 0.65 eV.", "With spin–orbit coupling it has no gap, as the valence and conduction bands overlap by at least 0.45 eV. Without it there is none, as they overlap by at least 0.65 eV. The two overlaps come from different k-points, so a change in them needn't all be the coupling's."], "on_the_method": {"known_error": "On compounds with a large volume per atom in our tests, it missed measured formation enthalpies by 0.06 eV per atom and volumes by 1.7% on average. Its competing phases and elements may have used any of our builds. Put on one zero, their energies agreed within 0.13 meV per atom in nine of ten, but about one magnetic run in fifty ended in another state."}}, "run_times": {"relaxation_and_ground_state": ["The learned potential PET-MAD, first guess at the structure, which DFT may not use (8 atoms): 13 s on 4 vCPUs (Intel Xeon).", "r²SCAN+rVV10 single point, 5 runs (8 atoms): from 9 s (144 k-points, light settings) to 18 s (144 k-points, spin-polarised, light settings) on 4 vCPUs, summing to 69 s.", "r²SCAN+rVV10 relaxation (8 atoms, 192 k-points, 5 steps): 6 s on 16 vCPUs (AMD EPYC).", "r²SCAN+rVV10 single point with band energies, 2 runs (8 atoms, 196 k-points): 13 s (bands at 121 k-points) and 13 s (bands at 333 k-points) on 16 vCPUs (AMD EPYC).", "r²SCAN+rVV10 single point with band energies, 2 runs (8 atoms, 196 k-points): 8 s (bands at 18 k-points) and 10 s (bands at 17 k-points) on 4 vCPUs (AMD EPYC).", "r²SCAN+rVV10 single point with density of states (8 atoms, 147 k-points, 1,176-point k-mesh for the density of states): 9 s on 16 vCPUs (AMD EPYC).", "r²SCAN+rVV10+SOC single point with density of states (8 atoms, 147 k-points, 1,176-point k-mesh for the density of states): 32 s on 16 vCPUs (AMD EPYC).", "r²SCAN+rVV10+SOC single point with band energies (8 atoms, 147 k-points, bands at 12 k-points): 10 s on 16 vCPUs (AMD EPYC).", "Together these used 29 vCPU-minutes."]}}